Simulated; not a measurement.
{"material": "amorphous Ni₅₅Hf₂₅Zr₂₀", "nominal_atomic_percent": {"Hf": 25.0, "Ni": 55.0, "Zr": 20.0}, "how_its_cells_were_made": "The learned potential PET-MAD-S 1.6 cooled 6 melts of about 100 atoms (starting temperature 2100 to 2400 K) at 17 to 19 K/ps, with its pressure corrected to DFT's, to 45% of their starting temperature, and then to 300 K in a few ps. VASP, in r²SCAN at one k-point, without spin, then relaxed each glass's atoms and volume at 0 K. So fast a quench leaves more disorder than a real glass has, and the composition may really crystallise or unmix.", "cell": "Number 4 of 6. One cell's values scatter about the glass's.", "atoms_in_the_cell": {"Hf": 25, "Ni": 55, "Zr": 20}, "structure": {"method": "A learned potential's quench, relaxed in r²SCAN by VASP.", "cubic_cell_side_angstrom": 11.596, "positions_angstrom": {"Hf": [[6.7, 8.93, 6.42], [9.41, 3.27, 1.32], [10.92, 9.19, 8.94], [11.33, 2.23, 6.45], [4.13, 2.79, 8.26], [6.84, 4.33, 2.99], [6.33, 1.19, 1.71], [7.73, 8.19, 9.31], [5.47, 8.36, 0.04], [4.13, 4.34, 5.3], [0.91, 4.83, 5.3], [1.15, 2.05, 9.45], [9.09, 1.83, 8.52], [2.25, 0.29, 7.15], [1.04, 6.85, 10.4], [4.1, 3.31, 1.81], [2.85, 5.96, 7.7], [3.21, 9.63, 2.37], [10.57, 10.11, 1.66], [9.71, 10.75, 6.31], [9.56, 3.86, 4.45], [11.47, 5.93, 2.42], [3.5, 8.97, 6.49], [6.84, 2.84, 5.9], [0.99, 3.8, 0.45]], "Ni": [[1.17, 11.36, 2.78], [5.17, 7.84, 8.34], [4.61, 5.54, 3.16], [8.05, 9.07, 1.73], [7.44, 5.38, 5.38], [3.84, 0.56, 2.35], [8.93, 1.52, 5.73], [11.41, 1.41, 1.08], [6.02, 10.16, 9.41], [11.17, 0.21, 8.02], [0.52, 9.47, 11.26], [3.37, 0.63, 9.56], [3.24, 2.55, 11.06], [9.03, 8.98, 4.63], [4.29, 1.79, 6.09], [10.48, 2.89, 10.55], [6.43, 6.37, 10.31], [0.12, 3.33, 3.1], [9.89, 6.86, 9.86], [3.61, 6.9, 10.04], [6.73, 2.99, 8.54], [0.46, 0.03, 5.33], [8.16, 1.82, 11.07], [8.96, 0.63, 1.53], [11.32, 6.95, 7.83], [8.89, 5.82, 3.19], [2.55, 10.59, 4.71], [4.86, 7.69, 2.32], [0.72, 9.75, 6.81], [1.24, 10.9, 9.44], [5.83, 10.15, 2.25], [2.77, 8.68, 0.1], [9.14, 8.44, 7.22], [5.09, 6.86, 5.74], [7.93, 2.03, 3.5], [6.68, 3.53, 0.49], [10.58, 5.24, 11.45], [8.71, 10.64, 8.86], [10.81, 7.57, 0.44], [8.84, 6.1, 7.84], [1.13, 7.36, 6.04], [4.69, 10.89, 0.12], [5.24, 2.29, 3.84], [2.24, 4.53, 3.06], [1.03, 8.22, 1.89], [4.9, 8.94, 4.35], [1.93, 3.37, 7.17], [5.76, 5.79, 1.06], [1.91, 2.03, 1.94], [8.98, 3.89, 7.03], [4.59, 11.15, 7.6], [9.48, 9.16, 11.02], [1.78, 8.2, 8.3], [10.01, 7.93, 2.82], [2.22, 4.5, 9.74]], "Zr": [[2.07, 0.04, 0.25], [4.79, 4.6, 10.53], [8.42, 6.68, 0.74], [4.95, 11.4, 4.73], [6.87, 0.22, 7.44], [5.75, 1.34, 10.3], [2.99, 6.29, 1.1], [10.47, 0.17, 10.69], [2.27, 1.88, 4.34], [7.83, 10.96, 3.78], [7.0, 7.55, 3.67], [11.21, 4.65, 8.55], [6.24, 5.55, 7.67], [3.5, 9.64, 9.54], [7.55, 10.71, 11.43], [8.29, 4.51, 10.04], [0.35, 9.09, 4.28], [2.79, 7.03, 4.19], [9.92, 6.73, 5.52], [10.58, 1.09, 3.54]]}}, "density": {"method": "The volume that VASP's r²SCAN gave after the learned potential's quench.", "known_error": "Against 31 measured amorphous metals it was 3% high on average, and its root-mean-square error in a change was 9%.", "g_per_cm3": 10.1}, "resistivity": {"method": "Calculated by the Kubo–Greenwood formula, in r²SCAN without spin, by our plane-wave PAW DFT code, at 500 eV on a shifted 3×3×3 mesh. The formula's delta function is broadened to a half-width of 0.1 eV at 1/e of its height. The conductivity is averaged over the axes. The structure is VASP's relaxed one, with no thermal motion, so the temperature enters only by the Fermi function. Spin–orbit coupling, localisation beyond the cell, and a real sample's impurities, voids and surfaces are left out.", "known_error": "It narrowly missed our bar on 93 measured amorphous metals with under 40% of Mn, Fe and Co. It was about 10% low on average, and the root-mean-square error of the logarithm was 26% (32% among films), against 53% for one constant. By a split made afterwards, the 71 that are based on transition metals give 21% against 28%, with 83% of clearly different pairs in the right order, where our bar is 85%. All ten that measure over 300 µΩ cm came out at 0.4 to 0.7 of that. Only one of the 93 held nitrogen, and none was a boride or phosphide of an early transition metal.", "at_300_k_microohm_cm": 180.0, "at_other_broadenings_microohm_cm": {"0.05 eV": 190.0, "0.2 eV": 174.0, "0.4 eV": 168.0}, "notes_on_the_results": {"cautions": ["Among the checked alloys that were calculated at 100 to 200 µΩ cm, one constant did as well as this method (22%), so a small difference from another such alloy may not be real."]}}, "density_of_states": {"method": "Our sums over the same levels, in r²SCAN without spin, by our plane-wave PAW DFT code, each broadened by exp(−x²/s²) with s = 0.15 eV, and counting both spins.", "known_error": "It wasn't checked against measurements. A measured Sommerfeld coefficient is larger than the bare one, by the electrons' coupling to vibrations and spins.", "at_the_fermi_level_per_ev_and_atom": 0.73}, "run_times": ["r²SCAN ground state and Kubo–Greenwood sums in our DFT code (100 atoms): 612 s on 16 vCPUs (AMD EPYC)."]}